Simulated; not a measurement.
{"formula": "Li2IrO3", "space_group": "C2/m", "property": "the optical frequencies, with the atoms that move in each", "method": {"name": "lattice dynamics at Γ, starting from the crystal as relaxed in r²SCAN0", "program": "Our DFT code for the ground state", "in_general": "The harmonic frequencies at the zone centre of the primitive cell are calculated in the ground state's own method and magnetic order, for a metal or an insulator. They leave out the longitudinal shift, anharmonicity and the rest of the zone, so they can't show that a crystal is stable. Against 15 or more crystals' measurements, r²SCAN's and HSE06's highest frequency was typically 2 or 3% off, more if soft. Our DFT code gives the force constants, or VASP the forces on displaced atoms, from which our own scripts take them. The scripts impose the crystal's symmetry and the acoustic sum rule, and find the modes."}, "values": {"lowest_optical_vibration_at_Γ_in_cm⁻¹": null, "highest_vibration_at_Γ_without_the_longitudinal_shift_in_cm⁻¹": null}, "structure": {"cell": {"a": 5.149, "b": 8.788, "c": 5.066, "beta": 110.13}, "sites": [["Li", "2a", 0, 0, 0], ["Li", "2d", 0, 0.5, 0.5], ["Li", "4g", 0, 0.3418, 0], ["Ir", "4h", 0, 0.1667, 0.5], ["O", "4i", 0.2358, 0, 0.7371], ["O", "8j", 0.2496, 0.1737, 0.2692]], "relaxed_in": "r²SCAN0", "starting_structure": "a calculated one from the Open Quantum Materials Database"}, "notes_on_the_results": {"notes": ["Optical vibrations: no result. Its electrons found their state only from a start with a U, so the response's own runs could settle in another."]}}